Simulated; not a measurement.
{"formula": "CsBC3ClF9", "space_group": "P2_13", "property": "vacancy", "of": {"defect": "Cl vacancy", "charge": 0}, "method": {"name": "r²SCAN supercell, relaxed in a fixed cell", "program": "dft", "known_error": "In 25 pure metals the vacancy's energy was 0.3 eV from the measured one on average and up to 1.1 eV off, and five vacancies other than O's in compounds with a gap were 0.2 to 1.1 eV too low; no alloy or metallic compound was checked, and of magnetic compounds only two oxides, whose O vacancies were 0.3 and 0.9 eV too high."}, "notes": ["It is in a supercell of 120 atoms that repeats every 13.7 Å.", "In the compound the chemical potential of Cl is at most its element's, and wherever it is lower, the vacancy costs less by as much.", "Only the neutral defect was calculated, though in a crystal with a gap a charged one may cost less.", "The remaining notes are on the crystal's structure and ground state.", "The gap of a halide in r²SCAN is typically 25 to 35% too narrow, by our tests."], "values": {"formation_energy_with_its_atom_put_in_its_element_eV": 3.56, "the_same_with_no_atom_moved_eV": 3.73, "element_as": "Cl₂ molecules", "change_of_net_moment_muB": 1.0}, "structure": {"cell": {"a": 9.706}, "sites": [["Cs", "4a", 0.0551, 0.0551, 0.0551], ["B", "4a", 0.508, 0.508, 0.508], ["C", "12b", 0.0097, 0.9289, 0.6473], ["Cl", "4a", 0.6198, 0.6198, 0.6198], ["F", "12b", 0.0131, 0.7418, 0.9497], ["F", "12b", 0.0582, 0.3065, 0.8432], ["F", "12b", 0.0961, 0.1969, 0.3614]], "relaxed_in": "r²SCAN", "starting_structure": "a measured one from the Crystallography Open Database"}, "ground_state": {"method": "r²SCAN", "program": "dft", "energy_above_hull_meV_per_atom": 345, "magnetic_order": "none"}, "notes_on_the_results": {"notes": ["Relaxing moves the nearest atom, B, by 0.18 Å outwards.", "The crystal's gap in r²SCAN is 7.39 eV, and the vacancy leaves 1.0 electrons in it, about 2.9 eV above the valence band, and 1.0 empty states in it, about 5.4 eV above the valence band.", "A learned potential (PET-OMat) gave DFT its first guess, and found no other low minimum by pushing the atoms around this vacancy."]}, "run_times": {"this_property": ["The learned potential PET-OMat, relaxations of a supercell with a vacancy (119 atoms, 1 defect position): 7.6 min on 16 vCPUs (AMD EPYC).", "r²SCAN relaxation in a fixed cell, 3 runs (4 k-points): from 22 s (120 atoms, 5 steps) to 39 s (119 atoms, spin-polarised, 5 steps) on 16 vCPUs, summing to 92 s.", "r²SCAN single point, 4 runs (119 atoms, spin-polarised): from 26 s (4 k-points) to 46 s (2×2×2 k-mesh) on 16 vCPUs (AMD EPYC), summing to 2.2 min.", "r²SCAN single point, 2 runs (60 atoms): 23 s (2×2×2 k-mesh) and 24 s (16 k-points) on 4 vCPUs (AMD EPYC).", "Together these used 3.1 vCPU-hours.", "Its runs, timed or not, include those on the perfect crystal, but not any shared ones behind its element's energy."]}}